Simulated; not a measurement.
{"fragment": "CH3CHCH3", "formula": "C3H7", "face": "Ti₅Si₃(0001)", "about": "Part of a network of reactions for the thermal atomic layer deposition of Ti5Si3 on itself. The slab was cut from the crystal at rev-vdW-DF2's lattice (a = 7.444, c = 5.105 Å), and is 7.7 Å thick, with its lowest 53% of atoms held and Si and Ti outermost. In rev-vdW-DF2 it had the lowest surface energy of 13 endings of 3 low-index faces that aren't polar, each in its smallest cell, at chemical potentials midway between those of the film's equilibria with its two neighbouring solids. It's a magnet in rev-vdW-DF2, with up to 0.3 μB on an atom, and the learned potentials that proposed its structures take no spin. In rev-vdW-DF2's tests of this slab with Cl, CO and an adatom, a finer k-mesh than the energies' moved an energy of adsorption by up to 0.005 eV (0.2%), and more held layers by 0.08 eV (3.8%), where the percentages are of those energies' mean size. The moments lie in the slab's held underside, and the calculated crystal has none. They vary by a few μB a cell with the method and the k-mesh, at little cost in energy. r²SCAN+rVV10 would make the clean slab a stronger magnet, and 10 meV an atom lower than without spin, but that state isn't used.", "method": "Plane-wave PAW DFT. rev-vdW-DF2 made the structures and vibrations, from starts that learned potentials proposed, and r²SCAN+rVV10, optB88-vdW and RPBE are single points on those structures. optB88-vdW is close kin to rev-vdW-DF2, so their agreement shows little, and RPBE has no dispersion, so it binds large fragments too weakly. A star marks what is adsorbed. Each fragment is alone in its cell on a clean face, where a film that grows is crowded and rough. Energies are electronic, with no zero-point energy unless they say so. The slab is Ti54Si36, with its lowest 48 atoms held, in a cell of 1.44 nm² by 25 Å, with a dipole correction. Its k-mesh is 2×2 shifted for structures and 3×3 shifted for energies, which are extrapolated from a Gaussian smearing of 0.2 eV. Each energy had a search for lower electronic states. rev-vdW-DF2's also tested for a magnet, and the other methods have spin only where it found one. Free molecules and solids were relaxed in rev-vdW-DF2 too, in cells and meshes of their own, and each method has one cutoff for them and the slab. Atoms count as bonded within 1.22 times the sum of their covalent radii plus 0.1 Å, and hollows of different stacking aren't told apart. Wavenumbers are with the slab held still, so by the reduced mass the stretch of a bond to one of its atoms is too low, by up to about half where that atom is much the lighter.", "search": "The learned potential PET-MAD relaxed 112 starts, which were made by docking it at random sites. It then tried 64 changes to the lowest. Another learned potential relaxed 144 more starts. DFT relaxed 2 of the proposed structures.", "known_errors": ["Against 9 binding energies of H, O and small molecules on Ru, Rh and Ir, derived from measurements, the mean absolute error was 0.33 eV (29% of the mean size) in rev-vdW-DF2, 0.49 (43%) in r²SCAN+rVV10, 0.33 (29%) in optB88-vdW and 0.29 (25%) in RPBE. In rev-vdW-DF2, all of them were too strong. RPBE's error is mostly that of NH₃ and two alkanes, which it binds too weakly or not at all. In rev-vdW-DF2, 7 differences between them of over 0.2 eV (0.61 on average) were 25% off, and 100% had the right sign. So rev-vdW-DF2 missed our pass mark (0.2 eV and 25%, with differences under 50% off and 85% right in sign). Trends between faces are barely tested. No measured case had a halogen, a precursor or a large ligand, or was on Mo or a compound.", "A random 75 early fragments were searched again, about three times as hard and from another seed. In rev-vdW-DF2 that found a state over 0.1 eV lower (3% of a mean formation energy) in 6 of them, by at most 0.8 eV. The larger ones among them had had about 50 to 65 starts on PET-MAD, where later ones have 112."], "first_starts_that_became_something_else_on_PET-MAD": {"CH3CCH3* + H*": 7, "CH3CHCH2* + H*": 3}, "formation_energy_eV": {"reaction": "3 CH4(g) → CH3CHCH3* + 2.5 H2(g)", "rev-vdW-DF2": 0.42, "r²SCAN+rVV10": 0.54, "optB88-vdW": 0.5, "RPBE": 1.82, "range": "1.40 eV, 171% of their mean size (0.12 eV without RPBE)", "signs": "agree"}, "in_rev-vdW-DF2": {"bonded": "C to 1 Ti (×2); H to 1 Ti (×3); C to 3 Ti", "bonds_to_the_slab_Å": {"C1–Ti(s)": [2.44], "H2–Ti(s)": [2.03], "C5–Ti(s)": [2.39, 2.4, 2.5], "H6–Ti(s)": [2.06], "C7–Ti(s)": [2.44], "H8–Ti(s)": [2.03]}, "own_bonds_Å": {"C1–C5": 1.55, "C5–C7": 1.55}, "bader_charge_e": -0.63, "bader_charges_e": {"C1": -0.07, "C5": -0.45, "C7": -0.07}, "work_function_eV": {"clean": 4.54, "with_it": 4.0}, "d_band_centre_of_the_bonded_atoms_when_clean_eV": 0.95, "moment_of_the_cell_μB": {"clean": 2.07, "with_it": 3.5}, "largest_move_of_a_slab_atom_Å": 0.17, "wavenumbers_cm-1": "144 147 181 196 227 276 370 407 450 828 888 976 978 982 1088 1136 1282 1328 1364 1366 1382 1531 1545 2544 2609 2617 2949 2950 3014 3019", "poses_and_their_eV_above_it_on_the_structures_mesh": [["C to 1 Ti (×2); H to 1 Ti (×3); C to 3 Ti", 0.0], ["C to 1 Si and 1 Ti; H to 1 Ti (×2); C to 1 Ti", 0.96]], "structure_Å": "C1 0.00 0.00 2.27; H2 -0.56 -0.83 1.73; H3 -0.64 0.11 3.16; H4 0.97 -0.40 2.60; C5 0.14 1.35 1.53; H6 -0.83 1.90 1.75; C7 1.23 2.14 2.28; H8 1.67 3.04 1.74; H9 0.82 2.64 3.16; H10 2.06 1.50 2.60; Ti(s) 0.12 -0.38 -0.13; Ti(s) -1.42 2.25 -0.19; Ti(s) 1.63 2.23 -0.13"}, "doubts": ["Some of these results are doubtful; see the notes after them."], "notes_on_the_results": {"doubts": ["It has no spin in r²SCAN+rVV10, which would make the slab a stronger magnet. Its energy includes rev-vdW-DF2's change with spin less the clean slab's, of -0.03 eV.", "It had the program's warning on its electronic state: changed order, unconfirmed state."]}, "run_times": ["a search for a fragment's poses with the learned potential PET-MAD (100 atoms): 637 s on 16 vCPUs (AMD EPYC).", "relaxations with a learned potential, and not DFT (100 atoms): 24 s on one shared H100.", "rev-vdW-DF2 relaxation of a slab, 3 runs (90 to 100 atoms): 360 to 597 s each on 16 vCPUs (AMD EPYC).", "rev-vdW-DF2 single point on a slab, with a search for lower electronic states, 5 runs (90 to 100 atoms): 38 to 9,352 s each on 16 vCPUs (AMD EPYC, Intel Xeon).", "r²SCAN+rVV10 single point on a slab, with a search for lower electronic states, 2 runs (90 to 100 atoms): 185 to 334 s each on 16 vCPUs (AMD EPYC, Intel Xeon).", "optB88-vdW single point on a slab, with a search for lower electronic states, 2 runs (90 to 100 atoms): 655 to 889 s each on 16 vCPUs (AMD EPYC).", "RPBE single point on a slab, with a search for lower electronic states, 2 runs (90 to 100 atoms): 703 to 1,175 s each on 16 vCPUs (AMD EPYC).", "rev-vdW-DF2 force constants of an adsorbate by finite differences in the DFT code, 2 runs (100 atoms): 2,341 to 2,712 s each on 16 vCPUs (Intel Xeon)."]}